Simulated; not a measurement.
{"formula": "SrZnGa2Al", "space_group": "I-4m2", "property": "relaxed structure and formation energy", "method": {"name": "r²SCAN", "program": "dft", "known_error": "On alloys and other crystals with few anions or none in our tests, it missed measured formation enthalpies by 0.05 eV per atom and volumes by 1.5% on average. Its competing phases and elements may have used one too. Put on one zero, their energies agreed within 0.13 meV per atom in nine of ten, but about one magnetic run in fifty ended in another state."}, "notes": ["A learned potential took the relaxation's first steps, and DFT finished it. No distortion of lower symmetry was looked for, except any that an order of spins or orbitals brings, so the crystal may be unstable against one.", "The hull is built from a list of measured and predicted phases of these elements, in the same method. Most of those were relaxed by a learned potential and then loosely by DFT, which in a few left the potential's cell as it was.", "The states at the Fermi level are averaged over about 0.1 eV.", "Our list of phases has no other structure of this formula, so none was compared."], "structure": {"cell": {"a": 4.286, "c": 11.111}, "sites": [["Sr", "2a", 0, 0, 0], ["Zn", "2c", 0, 0.5, 0.25], ["Ga", "4e", 0, 0, 0.3847], ["Al", "2d", 0, 0.5, 0.75]], "relaxed_in": "r²SCAN", "before_relaxation": {"source": "a calculated one from the Alexandria database", "space_group": "I-4m2", "cell": {"a": 4.326, "c": 11.191}, "sites": [["Sr", "2a", 0, 0, 0], ["Zn", "2c", 0, 0.5, 0.25], ["Ga", "4e", 0, 0, 0.3853], ["Al", "2d", 0, 0.5, 0.75]]}}, "values": {"formation_energy_eV_per_atom": -0.446, "energy_above_hull_meV_per_atom": 0, "cohesive_energy_eV_per_atom": 2.95, "band_gap_eV": 0.0, "states_at_fermi_level_per_eV_per_atom": 0.23, "unenhanced_sommerfeld_coefficient_mJ_per_K2_per_mol_of_atoms": 0.55, "density_g_per_cm3": 5.2, "volume_Å3_per_atom": 20.41, "magnetic_order": "none", "dimensions_of_bonding": 3, "is_polar": false, "nearest_neighbours_Å": {"Ga–Ga": 2.56, "Ga–Al": 2.61, "Zn–Ga": 2.61, "Sr–Ga": 3.29}, "neighbours": {"Sr": "8 Ga at 3.29 Å, 4 Zn at 3.51 Å and 4 Al at 3.51 Å", "Zn": "4 Ga at 2.61 Å, 4 Al at 3.03 Å and 4 Sr at 3.51 Å [distorted cuboctahedron]", "Ga": "1 Ga at 2.56 Å, 2 Zn at 2.61 Å, 2 Al at 2.61 Å and 4 Sr at 3.29 Å", "Al": "4 Ga at 2.61 Å, 4 Zn at 3.03 Å and 4 Sr at 3.51 Å [distorted cuboctahedron]"}, "lowest_mixture_of_other_formulas": [{"formula": "SrZnGaAl2", "space_group": "I4mm", "share_of_atoms": 0.5, "formation_energy_eV_per_atom": -0.411, "structure_is_from": "OQMD"}, {"formula": "Sr2ZnGa7", "space_group": "P-4m2", "share_of_atoms": 0.333, "formation_energy_eV_per_atom": -0.468, "structure_is_from": "Alexandria"}, {"formula": "SrZn2Ga2", "space_group": "I4/mmm", "share_of_atoms": 0.167, "formation_energy_eV_per_atom": -0.419, "structure_is_by_analogy": true}], "energy_above_that_mixture_meV_per_atom": -15}, "notes_on_the_results": {"notes": ["The formation energy is relative to fcc Sr (ferromagnetic in r²SCAN, unlike the real metal; the moments lower it by about 8 meV per atom), hcp Zn, α-Ga and fcc Al.", "The relaxed crystal is itself among the listed phases, one from OQMD.", "No moments survive from a start with parallel spins."]}, "run_times": {"relaxation_and_ground_state": ["The learned potential PET-MAD, first guess at the structure, which DFT may not use (5 atoms): 10 s on 4 vCPUs (Intel Xeon).", "r²SCAN single point, 4 runs (5 atoms): from 8 s (400 k-points, light settings) to 16 s (864 k-points) on 4 vCPUs (AMD EPYC), summing to 55 s.", "r²SCAN relaxation (5 atoms, 400 k-points, 6 steps): 15 s on 4 vCPUs (AMD EPYC).", "r²SCAN single point with band energies (5 atoms, 512 k-points, bands at 199 k-points): 20 s on 4 vCPUs (AMD EPYC).", "Together these used 6.7 vCPU-minutes."]}}